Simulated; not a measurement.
{"series": "dissociative adsorption, as the crystal changes (reaction: SiHCl₃(g) → SiHCl₂* + Cl*; face: (001)-2×1; cover of the other sites: none; site: whichever two nearby dimer atoms give the lowest path; strain: strained by −1.5% in its plane)", "what_changes": "the crystal", "about": "These values are gathered from the members' own records, and the series may have further members that aren't given here. A pair of members is compared in the methods that have both. The methods disagree on it if two put it in opposite orders, each by more than any stated margin, and it's otherwise too close to tell if one is within that margin. Signs are counted likewise. A percentage is null where the mean size is within the margin. Agreement between methods doesn't show that they're right.", "quantities": [{"quantity": "the barrier from the lowest earlier minimum on the surface to the saddle, in eV", "methods_and_checks": ["Plane-wave PAW DFT on slabs in the DFT code, with no zero-point terms. A learned potential proposed the structures, r²SCAN+rVV10 converged them, and any other method is a single point on those. This sort of step missed our check against measurements. Against 3 measured activation energies of hydrides' and HCl's sticking on Si(001) and Ge(001), with zero-point terms added and the lowest of our mechanisms for each, r²SCAN+rVV10 was off by 0.33 eV on average (98% of their mean size), and too low in each. On the same structures the error was 0.26 eV (77%) in HSE06-D3(BJ), 0.21 eV (62%) in rev-vdW-DF2, 0.19 eV (57%) in RPBE. An apparent activation energy of sticking is only a rough measure of the saddle's energy from the gas. RPBE has no dispersion term, so can put a state that dispersion binds, as it does a large adsorbed molecule, far too high. The methods' agreement is therefore also counted without it."], "members": [{"member": "Ge, at whichever two nearby dimer atoms give the lowest path (bare Ge and bare Ge)", "r²SCAN+rVV10": 0.37, "HSE06-D3(BJ)": 0.38, "rev-vdW-DF2": 0.41, "RPBE": 0.55}, {"member": "Si, at whichever two nearby dimer atoms give the lowest path (bare Si and bare Si)", "r²SCAN+rVV10": 0.16, "HSE06-D3(BJ)": 0.12, "rev-vdW-DF2": 0.18, "RPBE": 0.25}], "agreement": {"margin": 0.03, "all methods but RPBE": {"on_each_member's_sign": {"agree": 2, "disagree": 0}, "on_each_pair's_order": {"agree": 1, "disagree": 0}}, "all methods": {"on_each_member's_sign": {"agree": 2, "disagree": 0}, "on_each_pair's_order": {"agree": 1, "disagree": 0}}, "HSE06-D3(BJ) against r²SCAN+rVV10": {"on_each_member's_sign": {"agree": 2, "disagree": 0}, "on_each_pair's_order": {"agree": 1, "disagree": 0}, "mean_difference": -0.015, "mean_absolute_difference_as_percent_of_the_mean_size": 9.4, "mean_absolute_difference_in_changes_between_members_as_percent_of_their_mean_size": 23.8}, "rev-vdW-DF2 against r²SCAN+rVV10": {"on_each_member's_sign": {"agree": 2, "disagree": 0}, "on_each_pair's_order": {"agree": 1, "disagree": 0}, "mean_difference": 0.03, "mean_absolute_difference_as_percent_of_the_mean_size": 11.3, "mean_absolute_difference_in_changes_between_members_as_percent_of_their_mean_size": 9.5}, "RPBE against r²SCAN+rVV10": {"on_each_member's_sign": {"agree": 2, "disagree": 0}, "on_each_pair's_order": {"agree": 1, "disagree": 0}, "mean_difference": 0.135, "mean_absolute_difference_as_percent_of_the_mean_size": 50.9, "mean_absolute_difference_in_changes_between_members_as_percent_of_their_mean_size": 42.9}}}, {"quantity": "the largest rise on the whole way from the reactants to the products, any desorption included, in eV", "methods_and_checks": ["Plane-wave PAW DFT on slabs in the DFT code, with no zero-point terms. A learned potential proposed the structures, r²SCAN+rVV10 converged them, and any other method is a single point on those. This sort of step missed our check against measurements. Against 3 measured activation energies of hydrides' and HCl's sticking on Si(001) and Ge(001), with zero-point terms added and the lowest of our mechanisms for each, r²SCAN+rVV10 was off by 0.33 eV on average (98% of their mean size), and too low in each. On the same structures the error was 0.26 eV (77%) in HSE06-D3(BJ), 0.21 eV (62%) in rev-vdW-DF2, 0.19 eV (57%) in RPBE. An apparent activation energy of sticking is only a rough measure of the saddle's energy from the gas. RPBE has no dispersion term, so can put a state that dispersion binds, as it does a large adsorbed molecule, far too high. The methods' agreement is therefore also counted without it."], "members": [{"member": "Ge, at whichever two nearby dimer atoms give the lowest path (bare Ge and bare Ge)", "r²SCAN+rVV10": 0.37, "HSE06-D3(BJ)": 0.38, "rev-vdW-DF2": 0.41, "RPBE": 0.72}, {"member": "Si, at whichever two nearby dimer atoms give the lowest path (bare Si and bare Si)", "r²SCAN+rVV10": 0.16, "HSE06-D3(BJ)": 0.12, "rev-vdW-DF2": 0.18, "RPBE": 0.41}], "agreement": {"margin": 0.03, "all methods but RPBE": {"on_each_member's_sign": {"agree": 2, "disagree": 0}, "on_each_pair's_order": {"agree": 1, "disagree": 0}}, "all methods": {"on_each_member's_sign": {"agree": 2, "disagree": 0}, "on_each_pair's_order": {"agree": 1, "disagree": 0}}, "HSE06-D3(BJ) against r²SCAN+rVV10": {"on_each_member's_sign": {"agree": 2, "disagree": 0}, "on_each_pair's_order": {"agree": 1, "disagree": 0}, "mean_difference": -0.015, "mean_absolute_difference_as_percent_of_the_mean_size": 9.4, "mean_absolute_difference_in_changes_between_members_as_percent_of_their_mean_size": 23.8}, "rev-vdW-DF2 against r²SCAN+rVV10": {"on_each_member's_sign": {"agree": 2, "disagree": 0}, "on_each_pair's_order": {"agree": 1, "disagree": 0}, "mean_difference": 0.03, "mean_absolute_difference_as_percent_of_the_mean_size": 11.3, "mean_absolute_difference_in_changes_between_members_as_percent_of_their_mean_size": 9.5}, "RPBE against r²SCAN+rVV10": {"on_each_member's_sign": {"agree": 2, "disagree": 0}, "on_each_pair's_order": {"agree": 1, "disagree": 0}, "mean_difference": 0.3, "mean_absolute_difference_as_percent_of_the_mean_size": 113.2, "mean_absolute_difference_in_changes_between_members_as_percent_of_their_mean_size": 47.6}}}, {"quantity": "the saddle's energy from the gas, in eV", "methods_and_checks": ["Plane-wave PAW DFT on slabs in the DFT code, with no zero-point terms. A learned potential proposed the structures, r²SCAN+rVV10 converged them, and any other method is a single point on those. This sort of step missed our check against measurements. Against 3 measured activation energies of hydrides' and HCl's sticking on Si(001) and Ge(001), with zero-point terms added and the lowest of our mechanisms for each, r²SCAN+rVV10 was off by 0.33 eV on average (98% of their mean size), and too low in each. On the same structures the error was 0.26 eV (77%) in HSE06-D3(BJ), 0.21 eV (62%) in rev-vdW-DF2, 0.19 eV (57%) in RPBE. An apparent activation energy of sticking is only a rough measure of the saddle's energy from the gas. RPBE has no dispersion term, so can put a state that dispersion binds, as it does a large adsorbed molecule, far too high. The methods' agreement is therefore also counted without it."], "members": [{"member": "Ge, at whichever two nearby dimer atoms give the lowest path (bare Ge and bare Ge)", "r²SCAN+rVV10": -0.03, "HSE06-D3(BJ)": -0.16, "rev-vdW-DF2": 0.07, "RPBE": 0.72}, {"member": "Si, at whichever two nearby dimer atoms give the lowest path (bare Si and bare Si)", "r²SCAN+rVV10": -0.24, "HSE06-D3(BJ)": -0.44, "rev-vdW-DF2": -0.22, "RPBE": 0.41}], "agreement": {"margin": 0.03, "all methods but RPBE": {"on_each_member's_sign": {"agree": 1, "disagree": 1}, "on_each_pair's_order": {"agree": 1, "disagree": 0}}, "all methods": {"on_each_member's_sign": {"agree": 0, "disagree": 2}, "on_each_pair's_order": {"agree": 1, "disagree": 0}}, "HSE06-D3(BJ) against r²SCAN+rVV10": {"on_each_member's_sign": {"agree": 1, "disagree": 0, "too_close_to_tell": 1}, "on_each_pair's_order": {"agree": 1, "disagree": 0}, "mean_difference": -0.165, "mean_absolute_difference_as_percent_of_the_mean_size": 122.2, "mean_absolute_difference_in_changes_between_members_as_percent_of_their_mean_size": 33.3}, "rev-vdW-DF2 against r²SCAN+rVV10": {"on_each_member's_sign": {"agree": 1, "disagree": 0, "too_close_to_tell": 1}, "on_each_pair's_order": {"agree": 1, "disagree": 0}, "mean_difference": 0.06, "mean_absolute_difference_as_percent_of_the_mean_size": 44.4, "mean_absolute_difference_in_changes_between_members_as_percent_of_their_mean_size": 38.1}, "RPBE against r²SCAN+rVV10": {"on_each_member's_sign": {"agree": 0, "disagree": 1, "too_close_to_tell": 1}, "on_each_pair's_order": {"agree": 1, "disagree": 0}, "mean_difference": 0.7, "mean_absolute_difference_as_percent_of_the_mean_size": 518.5, "mean_absolute_difference_in_changes_between_members_as_percent_of_their_mean_size": 47.6}}}, {"quantity": "the adsorption energy, in eV", "methods_and_checks": ["Plane-wave PAW DFT on slabs in the DFT code, with no zero-point terms. A learned potential proposed the structures, r²SCAN+rVV10 converged them, and any other method is a single point on those. This sort of step missed our check against measurements. Against 3 measured activation energies of hydrides' and HCl's sticking on Si(001) and Ge(001), with zero-point terms added and the lowest of our mechanisms for each, r²SCAN+rVV10 was off by 0.33 eV on average (98% of their mean size), and too low in each. On the same structures the error was 0.26 eV (77%) in HSE06-D3(BJ), 0.21 eV (62%) in rev-vdW-DF2, 0.19 eV (57%) in RPBE. An apparent activation energy of sticking is only a rough measure of the saddle's energy from the gas. RPBE has no dispersion term, so can put a state that dispersion binds, as it does a large adsorbed molecule, far too high. The methods' agreement is therefore also counted without it."], "members": [{"member": "Ge, at whichever two nearby dimer atoms give the lowest path (bare Ge and bare Ge)", "r²SCAN+rVV10": -0.4, "HSE06-D3(BJ)": -0.54, "rev-vdW-DF2": -0.35, "RPBE": 0.17}, {"member": "Si, at whichever two nearby dimer atoms give the lowest path (bare Si and bare Si)", "r²SCAN+rVV10": -0.41, "HSE06-D3(BJ)": -0.56, "rev-vdW-DF2": -0.4, "RPBE": 0.16}], "agreement": {"margin": 0.03, "all methods but RPBE": {"on_each_member's_sign": {"agree": 2, "disagree": 0}, "on_each_pair's_order": {"agree": 0, "disagree": 0, "too_close_to_tell": 1}}, "all methods": {"on_each_member's_sign": {"agree": 0, "disagree": 2}, "on_each_pair's_order": {"agree": 0, "disagree": 0, "too_close_to_tell": 1}}, "HSE06-D3(BJ) against r²SCAN+rVV10": {"on_each_member's_sign": {"agree": 2, "disagree": 0}, "on_each_pair's_order": {"agree": 0, "disagree": 0, "too_close_to_tell": 1}, "mean_difference": -0.145, "mean_absolute_difference_as_percent_of_the_mean_size": 35.8, "mean_absolute_difference_in_changes_between_members_as_percent_of_their_mean_size": null}, "rev-vdW-DF2 against r²SCAN+rVV10": {"on_each_member's_sign": {"agree": 2, "disagree": 0}, "on_each_pair's_order": {"agree": 0, "disagree": 0, "too_close_to_tell": 1}, "mean_difference": 0.03, "mean_absolute_difference_as_percent_of_the_mean_size": 7.4, "mean_absolute_difference_in_changes_between_members_as_percent_of_their_mean_size": null}, "RPBE against r²SCAN+rVV10": {"on_each_member's_sign": {"agree": 0, "disagree": 2}, "on_each_pair's_order": {"agree": 0, "disagree": 0, "too_close_to_tell": 1}, "mean_difference": 0.57, "mean_absolute_difference_as_percent_of_the_mean_size": 140.7, "mean_absolute_difference_in_changes_between_members_as_percent_of_their_mean_size": null}}}, {"quantity": "the reaction energy, in eV", "methods_and_checks": ["Plane-wave PAW DFT on slabs in the DFT code, with no zero-point terms. A learned potential proposed the structures, r²SCAN+rVV10 converged them, and any other method is a single point on those. This sort of step missed our check against measurements. Against 3 measured activation energies of hydrides' and HCl's sticking on Si(001) and Ge(001), with zero-point terms added and the lowest of our mechanisms for each, r²SCAN+rVV10 was off by 0.33 eV on average (98% of their mean size), and too low in each. On the same structures the error was 0.26 eV (77%) in HSE06-D3(BJ), 0.21 eV (62%) in rev-vdW-DF2, 0.19 eV (57%) in RPBE. An apparent activation energy of sticking is only a rough measure of the saddle's energy from the gas. RPBE has no dispersion term, so can put a state that dispersion binds, as it does a large adsorbed molecule, far too high. The methods' agreement is therefore also counted without it."], "members": [{"member": "Ge, at whichever two nearby dimer atoms give the lowest path (bare Ge and bare Ge)", "r²SCAN+rVV10": -1.61, "HSE06-D3(BJ)": -1.84, "rev-vdW-DF2": -1.34, "RPBE": -0.62}, {"member": "Si, at whichever two nearby dimer atoms give the lowest path (bare Si and bare Si)", "r²SCAN+rVV10": -2.42, "HSE06-D3(BJ)": -2.65, "rev-vdW-DF2": -2.27, "RPBE": -1.47}], "agreement": {"margin": 0.03, "all methods but RPBE": {"on_each_member's_sign": {"agree": 2, "disagree": 0}, "on_each_pair's_order": {"agree": 1, "disagree": 0}}, "all methods": {"on_each_member's_sign": {"agree": 2, "disagree": 0}, "on_each_pair's_order": {"agree": 1, "disagree": 0}}, "HSE06-D3(BJ) against r²SCAN+rVV10": {"on_each_member's_sign": {"agree": 2, "disagree": 0}, "on_each_pair's_order": {"agree": 1, "disagree": 0}, "mean_difference": -0.23, "mean_absolute_difference_as_percent_of_the_mean_size": 11.4, "mean_absolute_difference_in_changes_between_members_as_percent_of_their_mean_size": 0.0}, "rev-vdW-DF2 against r²SCAN+rVV10": {"on_each_member's_sign": {"agree": 2, "disagree": 0}, "on_each_pair's_order": {"agree": 1, "disagree": 0}, "mean_difference": 0.21, "mean_absolute_difference_as_percent_of_the_mean_size": 10.4, "mean_absolute_difference_in_changes_between_members_as_percent_of_their_mean_size": 14.8}, "RPBE against r²SCAN+rVV10": {"on_each_member's_sign": {"agree": 2, "disagree": 0}, "on_each_pair's_order": {"agree": 1, "disagree": 0}, "mean_difference": 0.97, "mean_absolute_difference_as_percent_of_the_mean_size": 48.1, "mean_absolute_difference_in_changes_between_members_as_percent_of_their_mean_size": 4.9}}}]}